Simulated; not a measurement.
{"title": "First ligand exchange, on β-Si₃N₄(0001) with 6.0 NH₂ and 6.0 NH per nm²: Ti(OEt)₄ monomer binds at N–H and loses OEt as EtOH", "sort": "first ligand exchange", "process": "Steps of this sort occur in a precursor's half-cycle of atomic layer deposition. These molecules and this surface are one of many combinations that were calculated for comparison, and need not be a working process.", "equation": "N–H* + Ti(OEt)₄ → N–Ti(OEt)₃* + EtOH", "notation": "A star marks what is bound to the surface. OEt is ethoxo. Ti(OEt)₄ arrives as a monomer. Such compounds can form dimers or chains, and the energies leave out what it takes to part those.", "surface": "β-Si₃N₄(0001) with 6.0 NH₂ and 6.0 NH per nm²", "molecules": ["Ti(OEt)₄, tetraethoxotitanium", "EtOH, ethanol"], "series": [{"series": "on several surfaces: Ti(OEt)₄ monomer binds at X–H and loses OEt as EtOH", "what_changes": "the surface", "here": "β-Si₃N₄(0001) with 6.0 NH₂ and 6.0 NH per nm²"}, {"series": "on β-Si₃N₄(0001) with 6.0 NH₂ and 6.0 NH per nm²: M(OEt)₄ binds at N–H and loses OEt as EtOH", "what_changes": "the central atom M", "here": "Ti (monomer)"}, {"series": "on β-Si₃N₄(0001) with 6.0 NH₂ and 6.0 NH per nm²: TiL₄ binds at N–H and loses L as HL", "what_changes": "the ligand L", "here": "OEt (monomer)"}], "method": {"slab": "The slab was cut from the bulk crystal, with five atomic planes. Its lowest layers are held at the bulk's places, and their cut bonds are capped with H. Its top was annealed with the learned potential PET-MAD-S 1.6, and r²SCAN+rVV10 then chose among several forms. The cell has r²SCAN+rVV10's own lattice constants. The crystal's own narrow channels run straight through the slab, to its held back. For this record DFT relaxed all but the 60 held atoms of the slab's 159 (Si₄₅N₆₉H₄₅), in a periodic cell of 13.16 by 13.16 Å at 120° (1.50 nm²) that is 27.5 Å high. Any DFT that went into making the slab beforehand, as for its lattice constants, was done in our DFT code, another plane-wave PAW code.", "dft": "Plane-wave PAW DFT in VASP 6.6.1, with a cutoff of 500 eV, the Γ point alone, Gaussian smearing of 0.01 eV and a dipole correction. Each gas is one molecule in a box, at the same cutoff. The PAW datasets are VASP's C_GW_new, H_GW, N_GW_new, O_GW_new, Si and Ti_sv_GW, whose projectors are applied in real space on slabs. Structures were converged on r²SCAN+rVV10's own forces, to 0.03 eV/Å unless a doubt says otherwise, by our optimiser, in which a learned potential only chooses the next point. Each energy is then a single point from a fresh start, with its total moment held at a whole number. Where a closed shell on a slab had orbitals that polarise easily, or a narrow gap, a start with opposed moments was tried too, and a triplet if that won, if the gap was narrow or, in r²SCAN+rVV10, if one atom had filled and empty levels close together. A molecule with a small gap was tried at other total moments. Other methods began from r²SCAN+rVV10's moments, and on a slab kept an open shell's total. The lowest state is given, and that search can miss a lower one. The values in HSE06-D3(BJ), rev-vdW-DF2 and RPBE are such single points on r²SCAN+rVV10's structures, and not those methods' own minima or saddles. RPBE has no dispersion term, so can put a state that dispersion binds, as it does a large adsorbed molecule, far too high. Short launches in RPBE start each run, seed its spins, and print the charges of r²SCAN+rVV10's orbitals, which they then hold still. Their energies and forces, of which VASP can warn, aren't used.", "search": "Paths were searched with the potential PET-MAD (PET-MAD-S 1.6, learned from r²SCAN without spin), with D3(BJ) added. From 18 choices of reacting atoms it relaxed 224 poses with the bonds half made, tried to climb from 32 of them to saddles, and drove the bonds from 20 other starts, and found 43 paths, repeats included. The choices were of these sorts: at an NH₂ bonded to one Si, with that group's own hydrogen; at an NH bonded to two Si, with that group's own hydrogen; at an NH₂ bonded to one Si, with the proton of a neighbour, an NH bonded to two Si; at an NH bonded to two Si, with the proton of a neighbour, an NH₂ bonded to one Si; at an NH bonded to two Si, with that group's own hydrogen, from a start that also touches an NH₂ bonded to one Si; at an NH₂ bonded to one Si, with that group's own hydrogen, from a start that also touches an NH bonded to two Si; at an NH₂ bonded to one Si, with that group's own hydrogen, from a start that also touches an NH₂ bonded to one Si. A second learned potential made 192 further searches for saddles and relaxed 200 poses of the adsorbed gas. The path that is given began as the second potential's proposal. 7 of the lowest paths were then tried in DFT. The record gives one that runs downhill from the gas if there is one, and otherwise the lowest, preferring those without side reactions. Each saddle has a negative curvature in DFT, and was followed down on both sides. A lower path, or another reaction altogether, may exist. Any barrier between the gas and the path's start wasn't searched for in DFT.", "clusters": "A value “on a cluster” is the slab's in HSE06-D3(BJ), plus the named method's less HSE06-D3(BJ)'s on C8H29N3O4Si2Ti, which is cut from each structure around the reacting atoms, with H on its 5 cut bonds. A gas is its own cluster. Those runs are PySCF's, all-electron and scalar-relativistic (X2C), with density fitting and no counterpoise correction. The functionals are in x2c-TZVPPall with added diffuse functions, and the VV10 and rVV10 terms are evaluated on densities that were converged without them. Whatever the cluster leaves out, such as most of a molecule's binding by dispersion, stays the hybrid's. As a test of the cut, the change from r²SCAN+rVV10 to HSE06-D3(BJ) in the barrier differs by 0.00 eV between cluster and slab, or 0% of that value. In six other cases, ωB97M-V's values on a cluster lay a mean 0.07 eV (6%) from its values on the whole slab in our DFT code, mostly binding more, and 0.19 eV (25%) for one adsorption.", "zero_point_terms": "They are harmonic, from the vibrations of 16 atoms at and around the reacting bonds, with all the others held. Each is for r²SCAN+rVV10's own states, and needn't suit a method whose value is between others. None is given for a value whose free molecule isn't wholly among those atoms. DFT's are from central differences of 0.03 Å, which soften the turning of an X–H, so that a free H₂'s or HF's reads up to about 200i cm⁻¹. "}, "known_errors": ["This sort of step missed our check against measurements. Against 4 measured apparent activation energies, of silanes with silica's OH and of water with Al–CH₃, with zero-point terms added, r²SCAN+rVV10 was off by 0.27 eV on average (31% of their mean size), and too low in 2. On the same structures the error was 0.26 eV (30%) in HSE06-D3(BJ), 0.28 eV (33%) in rev-vdW-DF2, 0.48 eV (56%) in RPBE. Of 5 differences over 0.3 eV between those cases, r²SCAN+rVV10 had the right sign in 3, and was off by 0.45 eV (55%) on average. One reference was measured in supercritical CO₂, and one is our slope through two measured rates. No barrier of a metal precursor, or on a nitride, was checked. As a rough test of energies, one molecule's ligand exchanges in r²SCAN+rVV10 released this share of a whole cycle's measured heat, which includes the film's condensation: 72% for Al₂O₃. These checks, and any counts of repeated searches, are from calculations in our DFT code, another code. On our DFT code's structures for 81 cases, VASP's barriers and energies differed from that code's by a mean 0.016 eV in r²SCAN+rVV10 (1.4% of their mean size), by 0.009 eV or less in HSE06-D3(BJ) and RPBE (under 1%), and by 0.031 eV in rev-vdW-DF2 (3%). In the 38 quickest of 64 cases that were repeated whole, r²SCAN+rVV10's values differed by a median 0.013 eV (1%). But three of those searches ended with another path or site, and had values up to fourfold, or 1.5 eV, apart.", "In 97 random steps of this kind, searched with one potential, a second search with twice the tries found a path more than 0.1 eV lower, or one with no barrier, in 16, where barriers averaged 0.9 eV. Three slower ones hadn't ended, and neither search can find a mechanism that wasn't among its routes.", "In our DFT code, a finer k-mesh moved barriers and reaction energies by under 0.01 eV on average (under 1%), and by 0.17 eV at most.", "Energies are electronic ones, extrapolated to no smearing, with no zero-point, thermal or entropy terms and no spin–orbit coupling. They hold for this slab and coverage, and the slab's size wasn't varied for this case."], "reacting_bonds": {"site_and_mechanism": "at an NH₂ bonded to one Si, with that group's own hydrogen, from a start that also touches an NH₂ bonded to one Si (as the search began, since a pair that it drew together doesn't meet on the path)", "bonds_to_form": ["H147–O171", "Ti160–N143"], "bonds_to_break": ["N143–H147"], "pairs_that_the_search_drew_together": ["Ti160–N134"], "bonds_free_to_break_or_stay": ["Ti160–O171"]}, "outcome": "One saddle was found on the path. The path's largest rise is from the adsorbed complex to the products apart.", "values": [{"quantity": "barrier", "definition": "The energy of the saddle less that of the adsorbed complex. The path itself starts 0.07 eV above the latter, and no barrier between those two was calculated.", "eV": {"r²SCAN+rVV10": 0.67, "HSE06-D3(BJ)": 0.7, "rev-vdW-DF2": 0.63, "RPBE": 0.84, "ωB97M-V on a cluster": 0.79}, "agreement": "The slab's 3 methods with dispersion span 0.07 eV, or 10% of r²SCAN+rVV10's value.", "zero_point_term_to_add_eV": {"r²SCAN+rVV10": -0.13}}, {"quantity": "saddle's energy from the gas", "definition": "The energy of the saddle less that of the reactants apart. It's negative where the saddle lies below the gas's level.", "eV": {"r²SCAN+rVV10": -0.45, "HSE06-D3(BJ)": -0.43, "rev-vdW-DF2": -0.26, "RPBE": 1.45, "ωB97M-V on a cluster": -0.37}, "agreement": "The slab's 3 methods with dispersion agree on the sign, and span 0.19 eV, or 42% of r²SCAN+rVV10's value. RPBE, without dispersion, has the opposite sign to r²SCAN+rVV10."}, {"quantity": "reverse barrier", "definition": "The energy of the saddle less that of the path's end.", "eV": {"r²SCAN+rVV10": 0.15, "HSE06-D3(BJ)": 0.2, "rev-vdW-DF2": 0.15, "RPBE": 0.24, "ωB97M-V on a cluster": 0.29}, "agreement": "The slab's 3 methods with dispersion span 0.05 eV, or 33% of r²SCAN+rVV10's value.", "zero_point_term_to_add_eV": {"r²SCAN+rVV10": -0.11}}, {"quantity": "largest rise", "definition": "Each method's own largest rise from one state to a later one, between the reactants and the products, among the states that it calculated. In r²SCAN+rVV10 it's from the adsorbed complex to the products apart.", "eV": {"r²SCAN+rVV10": 1.2, "HSE06-D3(BJ)": 1.02, "rev-vdW-DF2": 1.04, "RPBE": 1.45, "ωB97M-V on a cluster": 1.08}, "agreement": "The slab's 3 methods with dispersion span 0.18 eV, or 15% of r²SCAN+rVV10's value."}, {"quantity": "adsorption energy", "definition": "The energy of the adsorbed complex less that of the reactants apart. It's negative where the gas binds, before it reacts. Only places near the reacting sites were searched.", "eV": {"r²SCAN+rVV10": -1.12, "HSE06-D3(BJ)": -1.12, "rev-vdW-DF2": -0.89, "RPBE": 0.6, "ωB97M-V on a cluster": -1.16}, "agreement": "The slab's 3 methods with dispersion agree on the sign, and span 0.23 eV, or 21% of r²SCAN+rVV10's value. RPBE, without dispersion, has the opposite sign to r²SCAN+rVV10."}, {"quantity": "reaction energy", "definition": "The energy of the products apart less that of the reactants apart. It's negative where the step releases energy. The surface after was relaxed from this path's end, and may not be in its lowest form.", "eV": {"r²SCAN+rVV10": 0.08, "HSE06-D3(BJ)": -0.11, "rev-vdW-DF2": 0.15, "RPBE": 0.85, "ωB97M-V on a cluster": -0.08}, "agreement": "The slab's 3 methods with dispersion disagree on the sign, and span 0.26 eV. RPBE, without dispersion, has the same sign as r²SCAN+rVV10. ωB97M-V on a cluster has the opposite sign to r²SCAN+rVV10."}, {"quantity": "reaction energy to the lowest product found", "definition": "The same equation's energy, to the lowest product of a separate search over sites and conformers, which a learned potential proposed and DFT relaxed. No path to that product was calculated. This case's series take this value. Its route or site, before it relaxed: at an NH₂ bonded to one Si, with that group's own hydrogen. In it N134 is bonded to H140, Si86 and Ti160; Ti160 is bonded to O179, O163, O187 and N134. It's the lower of the two in r²SCAN+rVV10, but in RPBE the product of the plain reaction energy lies lower.", "eV": {"r²SCAN+rVV10": -0.03, "HSE06-D3(BJ)": -0.23, "rev-vdW-DF2": 0.06, "RPBE": 0.95}, "agreement": "The slab's 3 methods with dispersion disagree on the sign, and span 0.29 eV."}, {"quantity": "reaction energy before anything leaves", "definition": "The energy of the path's end less that of the reactants apart.", "eV": {"r²SCAN+rVV10": -0.6, "HSE06-D3(BJ)": -0.62, "rev-vdW-DF2": -0.41, "RPBE": 1.21, "ωB97M-V on a cluster": -0.66}, "agreement": "The slab's 3 methods with dispersion agree on the sign, and span 0.21 eV, or 35% of r²SCAN+rVV10's value. RPBE, without dispersion, has the opposite sign to r²SCAN+rVV10."}, {"quantity": "desorption energy of what leaves", "definition": "The energy of the products apart less that of the path's end. It includes the surface's relaxation afterwards, and no barrier to it was searched for.", "eV": {"r²SCAN+rVV10": 0.68, "HSE06-D3(BJ)": 0.51, "rev-vdW-DF2": 0.56, "RPBE": -0.36, "ωB97M-V on a cluster": 0.58}, "agreement": "The slab's 3 methods with dispersion agree on the sign, and span 0.17 eV, or 25% of r²SCAN+rVV10's value. RPBE, without dispersion, has the opposite sign to r²SCAN+rVV10."}], "rate_constants": {"about": "log₁₀ of rates in s⁻¹ over one saddle at one site, by harmonic transition-state theory. Each takes its method's energies, and r²SCAN+rVV10's quantum vibrations of the atoms that the zero-point terms cover, with those under 50 cm⁻¹ raised to that. The spread is that of the methods with dispersion. It isn't the whole error, since tunnelling, other paths, anharmonic motion and the other atoms' entropy are left out. None is given where a barrier is too low for the theory, or from a molecule that the method binds by under 3kT. They haven't been checked against measurements, and aren't rates of growth or etching.", "tables": [{"of": "From the adsorbed complex over the saddle. The molecule can desorb instead, so this doesn't rank gases by how readily they react. The products lie above this saddle, so the whole step can be far slower.", "rates": [{"celsius": 100, "log10_per_second": {"r²SCAN+rVV10": 5.4, "HSE06-D3(BJ)": 5.0, "rev-vdW-DF2": 5.9, "RPBE": null, "ωB97M-V on a cluster": 3.8}, "spread_in_decades": 2.1}, {"celsius": 200, "log10_per_second": {"r²SCAN+rVV10": 7.0, "HSE06-D3(BJ)": 6.7, "rev-vdW-DF2": 7.4, "RPBE": null, "ωB97M-V on a cluster": 5.7}, "spread_in_decades": 1.7}, {"celsius": 300, "log10_per_second": {"r²SCAN+rVV10": 8.0, "HSE06-D3(BJ)": 7.8, "rev-vdW-DF2": 8.4, "RPBE": null, "ωB97M-V on a cluster": 7.0}, "spread_in_decades": 1.4}, {"celsius": 400, "log10_per_second": {"r²SCAN+rVV10": 8.8, "HSE06-D3(BJ)": 8.5, "rev-vdW-DF2": 9.0, "RPBE": null, "ωB97M-V on a cluster": 7.9}, "spread_in_decades": 1.1}]}, {"of": "Backwards from the path's end over the saddle. The molecule can desorb instead, so this doesn't rank gases by how readily they react.", "rates": [{"celsius": 100, "log10_per_second": {"r²SCAN+rVV10": null, "HSE06-D3(BJ)": 11.4, "rev-vdW-DF2": null, "RPBE": null, "ωB97M-V on a cluster": 10.2}}, {"celsius": 200, "log10_per_second": {"r²SCAN+rVV10": null, "HSE06-D3(BJ)": 11.7, "rev-vdW-DF2": null, "RPBE": null, "ωB97M-V on a cluster": 10.7}}, {"celsius": 300, "log10_per_second": {"r²SCAN+rVV10": null, "HSE06-D3(BJ)": 11.9, "rev-vdW-DF2": null, "RPBE": null, "ωB97M-V on a cluster": 11.1}}, {"celsius": 400, "log10_per_second": {"r²SCAN+rVV10": null, "HSE06-D3(BJ)": 12.0, "rev-vdW-DF2": null, "RPBE": null, "ωB97M-V on a cluster": 11.3}}]}]}, "notes": ["HSE06-D3(BJ)'s exact exchange is on VASP's coarser grid (PRECFOCK = Fast). "], "states": {"about": "All of these are r²SCAN+rVV10's, unless a key names another method. An atom's number is its place in the cell, and a bonded neighbour is any atom within about 1.3 times the sum of the covalent radii, which at a saddle can be a mere contact. Energies count from the surface before the step, with any arriving gas far away. An imaginary wavenumber is from DFT's curvature along a direction that the optimiser's model gave, so its size is roughly a lower limit. Stiff vibrations are the harmonic ones above 1300 cm⁻¹, of the atoms around the reacting bonds alone. A slab's gap and edges are those of the whole thin slab at its k-points, surface states and underside included, so they aren't the material's own. Where a molecule has no bound empty level, its LUMO is a state of its box. The dipole is the whole cell's, and is positive where its positive end is on top. Bader's charges are from VASP's smooth valence density, in basins that critic2 found, and in tests lay up to 0.23 e from those of our DFT code (about 6% of Si's, and 10% of H's). ", "in_order": [{"state": "the surface before the step", "is": "a minimum", "lengths_Å": {"N143–H147": 1.01}, "stiff_vibrations_per_cm": [1524, 1529, 3501, 3502, 3601, 3602], "bonded_neighbours_Å": {"N134": "H140 1.01, H137 1.01, Si86 1.73", "N143": "H149 1.01, H147 1.01, Si89 1.73", "H147": "N143 1.01"}, "bader_charges_e": {"N134": -1.65, "N143": -1.66, "H147": 0.42}, "gap_eV": {"r²SCAN+rVV10": 3.7, "HSE06-D3(BJ)": 4.14}, "band_edges_from_the_vacuum_eV": {"r²SCAN+rVV10": {"highest_filled": -4.24, "lowest_empty": -0.54}, "HSE06-D3(BJ)": {"highest_filled": -4.87, "lowest_empty": -0.73}}, "dipole_e_Å": 0.75}, {"state": "the arriving gas", "is": "a molecule of TiC₈H₂₀O₄", "lengths_Å": {"Ti160–O171": 1.81}, "stiff_vibrations_per_cm": [1369, 1494, 2973, 3011], "bonded_neighbours_Å": {"Ti160": "O179 1.80, O163 1.80, O187 1.81, O171 1.81", "O171": "C170 1.41, Ti160 1.81"}, "bader_charges_e": {"Ti160": 2.22, "O171": -1.15}, "homo_lumo_gap_eV": {"r²SCAN+rVV10": 4.73, "HSE06-D3(BJ)": 6.0}}, {"state": "the adsorbed complex", "is": "a minimum off the path, the lowest that was found with the gas whole, which may lie at another site", "energy_eV": -1.12, "lengths_Å": {"Ti160–O171": 1.88, "Ti160–N134": 2.26, "Ti160–H137": 2.54}, "bonded_neighbours_Å": {"N134": "H137 1.02, H140 1.02, Si86 1.76, Ti160 2.26", "H137": "N134 1.02", "Ti160": "O179 1.80, O163 1.85, O187 1.86, O171 1.88, N134 2.26", "O171": "C170 1.41, Ti160 1.88"}, "bader_charges_e": {"N134": -1.66, "H137": 0.44, "Ti160": 2.27, "O171": -1.18, "sum over the atoms from the gas": -0.11}, "gap_eV": {"r²SCAN+rVV10": 2.72, "HSE06-D3(BJ)": 3.86}, "dipole_e_Å": 0.74}, {"state": "the path's start", "is": "a minimum", "energy_eV": -1.06, "lengths_Å": {"H147–O171": 2.34, "Ti160–N143": 2.19, "N143–H147": 1.02, "Ti160–N134": 3.84, "Ti160–O171": 1.89}}, {"state": "the saddle", "is": "a saddle", "energy_eV": -0.45, "lengths_Å": {"H147–O171": 1.19, "Ti160–N143": 2.06, "N143–H147": 1.31, "Ti160–N134": 3.82, "Ti160–O171": 2.21}, "angles_deg": {"N143–H147–O171": 148, "Ti160–O171–H147": 70, "H147–N143–Ti160": 74, "O171–Ti160–N143": 68}, "imaginary_wavenumber_per_cm": 902, "bonded_neighbours_Å": {"N134": "H137 1.01, H140 1.02, Si86 1.72", "N143": "H149 1.02, H147 1.31, Si89 1.74, Ti160 2.06", "H147": "O171 1.19, N143 1.31, Ti160 2.11", "Ti160": "O179 1.80, O187 1.82, O163 1.83, O171 2.21, N143 2.06, H147 2.11", "O171": "H147 1.19, C170 1.42, Ti160 2.21"}, "bader_charges_e": {"N134": -1.68, "N143": -1.75, "H147": 0.56, "Ti160": 2.23, "O171": -1.22}, "gap_eV": {"r²SCAN+rVV10": 2.48, "HSE06-D3(BJ)": 3.62}, "dipole_e_Å": 0.74}, {"state": "the path's end", "is": "a minimum", "energy_eV": -0.6, "lengths_Å": {"H147–O171": 0.98, "Ti160–N143": 1.96, "N143–H147": 1.9, "Ti160–N134": 3.88, "Ti160–O171": 2.4}, "bonded_neighbours_Å": {"N134": "H137 1.01, H140 1.01, Si86 1.72", "N143": "H149 1.03, Si89 1.73, Ti160 1.96", "H147": "O171 0.98", "Ti160": "O179 1.80, O187 1.83, O163 1.83, O171 2.40, N143 1.96", "O171": "H147 0.98, C170 1.43, Ti160 2.40"}, "bader_charges_e": {"N134": -1.67, "N143": -1.77, "H147": 0.65, "Ti160": 2.22, "O171": -1.24}, "gap_eV": {"r²SCAN+rVV10": 2.66, "HSE06-D3(BJ)": 3.74}, "dipole_e_Å": 0.84}, {"state": "the surface after the step", "is": "a minimum", "lengths_Å": {"Ti160–N143": 1.9, "Ti160–N134": 3.95}, "stiff_vibrations_per_cm": [1526, 3321, 3481, 3582], "bonded_neighbours_Å": {"N134": "H137 1.01, H140 1.01, Si86 1.73", "N143": "H149 1.03, Si89 1.73, Ti160 1.90", "Ti160": "O179 1.80, O187 1.80, O163 1.83, N143 1.90"}, "bader_charges_e": {"N134": -1.66, "N143": -1.76, "Ti160": 2.2}, "gap_eV": {"r²SCAN+rVV10": 2.75, "HSE06-D3(BJ)": 3.82}, "band_edges_from_the_vacuum_eV": {"r²SCAN+rVV10": {"highest_filled": -4.05, "lowest_empty": -1.3}, "HSE06-D3(BJ)": {"highest_filled": -4.67, "lowest_empty": -0.85}}, "dipole_e_Å": 0.91}, {"state": "the leaving gas", "is": "a molecule of C₂H₆O", "lengths_Å": {"H147–O171": 0.96}, "stiff_vibrations_per_cm": [1429, 1511, 2962, 2994, 3808], "bonded_neighbours_Å": {"H147": "O171 0.96", "O171": "H147 0.96, C170 1.43"}, "bader_charges_e": {"H147": 0.61, "O171": -1.18}, "homo_lumo_gap_eV": {"r²SCAN+rVV10": 6.29, "HSE06-D3(BJ)": 6.94}}]}, "structures": {"about": "Positions in Å of the reacting groups and the atoms that hold them, with the vacuum along +z. The slab is periodic in its plane, so two bonded atoms may be printed a cell apart. The minima and saddles are r²SCAN+rVV10's.", "the path's start": "Si86 1.52 9.79 13.03; Si89 3.88 11.60 12.98; N134 2.06 8.97 14.43; H137 1.72 8.03 14.58; H140 2.04 9.53 15.28; N143 4.48 12.39 14.46; H147 4.31 13.39 14.44; H149 5.50 12.30 14.45; Ti160 3.63 11.86 16.41; C161 1.28 11.50 19.08; C162 0.95 11.76 17.62; O163 1.93 11.22 16.76; H164 1.34 10.43 19.27; H165 2.23 11.96 19.33; H166 0.50 11.93 19.72; H167 -0.02 11.30 17.36; H168 0.86 12.85 17.44; C169 2.47 15.56 17.74; C170 3.53 14.85 16.91; O171 3.03 13.66 16.37; H172 2.85 16.51 18.12; H173 2.19 14.93 18.59; H174 1.58 15.75 17.15; H175 3.87 15.51 16.10; H176 4.41 14.62 17.54; C177 3.46 8.51 17.67; C178 4.48 8.85 16.60; O179 4.39 10.17 16.14; H180 2.44 8.64 17.30; H181 3.57 9.16 18.54; H182 3.59 7.47 17.99; H183 5.49 8.68 16.99; H184 4.35 8.17 15.74; C185 7.00 11.64 17.58; C186 5.75 11.56 18.44; O187 4.68 12.26 17.86; H188 6.82 11.16 16.61; H189 7.84 11.14 18.06; H190 7.27 12.69 17.41; H191 5.47 10.51 18.60; H192 5.94 12.00 19.43", "the saddle": "Si86 1.53 9.81 13.02; Si89 3.90 11.61 13.01; N134 2.06 8.98 14.44; H137 1.72 8.04 14.57; H140 1.98 9.54 15.28; N143 4.45 12.37 14.47; H147 3.92 13.42 15.05; H149 5.46 12.55 14.39; Ti160 3.87 11.75 16.35; C161 1.60 11.87 19.10; C162 1.23 12.15 17.66; O163 2.10 11.50 16.76; H164 1.55 10.80 19.31; H165 2.61 12.22 19.31; H166 0.91 12.39 19.78; H167 0.21 11.80 17.45; H168 1.26 13.24 17.46; C169 3.33 15.43 17.83; C170 4.06 14.97 16.59; O171 3.37 13.88 16.00; H172 3.83 16.28 18.30; H173 3.28 14.62 18.57; H174 2.30 15.73 17.59; H175 4.13 15.78 15.86; H176 5.08 14.67 16.86; C177 3.42 8.37 17.74; C178 4.46 8.69 16.68; O179 4.44 10.05 16.33; H180 2.42 8.61 17.38; H181 3.60 8.94 18.65; H182 3.46 7.30 17.98; H183 5.47 8.44 17.05; H184 4.29 8.10 15.77; C185 7.18 11.54 17.72; C186 5.88 11.68 18.48; O187 4.91 12.36 17.70; H188 7.03 10.95 16.81; H189 7.94 11.04 18.34; H190 7.57 12.52 17.44; H191 5.50 10.70 18.77; H192 6.03 12.26 19.40", "the path's end": "Si86 1.54 9.81 13.02; Si89 3.90 11.61 13.03; N134 2.07 8.99 14.44; H137 1.71 8.05 14.60; H140 2.01 9.56 15.27; N143 4.42 12.42 14.47; H147 3.85 14.00 15.35; H149 5.40 12.69 14.36; Ti160 3.99 11.81 16.28; C161 1.85 11.96 19.10; C162 1.38 12.25 17.68; O163 2.21 11.66 16.71; H164 1.84 10.88 19.29; H165 2.88 12.32 19.24; H166 1.21 12.45 19.83; H167 0.36 11.86 17.54; H168 1.35 13.34 17.51; C169 3.36 15.57 18.15; C170 4.14 15.21 16.91; O171 3.45 14.15 16.24; H172 3.85 16.38 18.69; H173 3.28 14.71 18.82; H174 2.35 15.89 17.89; H175 4.21 16.07 16.22; H176 5.15 14.88 17.17; C177 3.41 8.54 17.79; C178 4.46 8.75 16.71; O179 4.51 10.08 16.28; H180 2.42 8.81 17.42; H181 3.63 9.15 18.67; H182 3.39 7.49 18.09; H183 5.45 8.46 17.09; H184 4.25 8.11 15.84; C185 7.35 11.45 17.60; C186 6.06 11.69 18.35; O187 5.13 12.42 17.57; H188 7.15 10.88 16.68; H189 8.06 10.88 18.21; H190 7.81 12.40 17.32; H191 5.62 10.73 18.66; H192 6.25 12.27 19.27"}, "run_times": ["search for the step's paths with the learned potential PET-MAD and D3(BJ) (192 atoms): 11,231 s on 16 vCPUs (AMD EPYC).", "first guesses at the step's saddles with the learned potential PET-MAD and D3(BJ) (192 atoms): 1,131 s on 16 vCPUs (AMD EPYC).", "searches for saddles and their ends with a learned potential, and not DFT, 3 runs (192 atoms): 37 to 357 s each on one shared H100.", "relaxations with a learned potential, and not DFT, 2 runs (183 to 192 atoms): 45 to 81 s each on one shared H100.", "checks of the proposed structures with the learned potential PET-MAD and D3(BJ), 2 runs (192 atoms): 123 to 1,432 s each on 8 vCPUs (AMD EPYC).", "search for the lowest product with the learned potential PET-MAD and D3(BJ) (192 atoms): 726 s on 16 vCPUs (Intel Xeon).", "single points of a molecule or a capped cluster in HSE06-D3(BJ), ωB97M-V, r²SCAN+rVV10, in a triple-zeta basis, in PySCF, 2 runs (9 to 14 atoms): 29 to 56 s each on 8 vCPUs (Intel Xeon).", "single points of a molecule or a capped cluster in HSE06-D3(BJ), ωB97M-V, r²SCAN+rVV10, in a triple-zeta basis, in PySCF, 2 runs (33 to 38 atoms): 246 to 354 s each on 16 vCPUs (AMD EPYC).", "single points of a molecule or a capped cluster in HSE06-D3(BJ), ωB97M-V, r²SCAN+rVV10, in a triple-zeta basis, in PySCF, 3 runs (47 atoms): 495 to 651 s each on 32 vCPUs (AMD EPYC, Intel Xeon)."]}